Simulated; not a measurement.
{"series": "Loss of L from Fe(CO)3L as a neutral molecule, in the gas", "what_changes": "the ligand L", "about": "These values are gathered from the members' own records, and the series may have further members that aren't given here. A pair of members is compared in the methods that have both. The methods disagree on it if two put it in opposite orders, each by more than any stated margin, and it's otherwise too close to tell if one is within that margin. Signs are counted likewise. A percentage is null where the mean size is within the margin. Agreement between methods doesn't show that they're right.", "quantities": [{"quantity": "the reaction's enthalpy at 298 K, in kJ/mol", "methods_and_checks": ["Single points, in Gaussian bases, on PBE0-D3(BJ) structures, with shared vibrational and spin–orbit terms. CCSD(T) is in a triple-zeta basis, with MP2's correction to quadruple zeta. A member may never have been made. The check that follows covers only the members that are marked as within it. On 25 measured binding enthalpies of neutral ligands (mostly CO on transition metals, and amines and ethers on group 13), ωB97M-V is off by a mean of 13 kJ/mol (12%), and misses the marks that were set beforehand."], "members": [{"member": "Fe(cod)(CO)3 (L = cod, 1,5-cyclooctadiene)", "note": "ωB97M-V's reaction energy is 92 kJ/mol below CCSD(T)'s 289 (both electronic), so the main value is unsure. CCSD(T) is unsure for Fe(CO)3, whose T1 diagnostic is 0.051. Its own record has more doubts.", "ωB97M-V": 185.5, "PBE0-D3(BJ)": 186.6, "r²SCAN-D4": 225.1, "ωB97M(2)": 375.0, "CCSD(T)": 277.7}, {"member": "Fe(chd)(CO)3 (L = chd, 1,3-cyclohexadiene)", "note": "ωB97M-V's reaction energy is 95 kJ/mol below CCSD(T)'s 336 (both electronic), so the main value is unsure. CCSD(T) is unsure for Fe(chd)(CO)3, whose T1 diagnostic is 0.047. CCSD(T) is unsure for Fe(CO)3, whose T1 diagnostic is 0.051. Its own record has more doubts.", "ωB97M-V": 229.3, "PBE0-D3(BJ)": 227.9, "r²SCAN-D4": 265.9, "ωB97M(2)": 417.3, "CCSD(T)": 323.8}, {"member": "Fe(C4H6)(CO)3 (L = C4H6, butadiene)", "note": "ωB97M-V's reaction energy is 86 kJ/mol below CCSD(T)'s 329 (both electronic), so the main value is unsure. CCSD(T) is unsure for Fe(C4H6)(CO)3, whose T1 diagnostic is 0.051. CCSD(T) is unsure for Fe(CO)3, whose T1 diagnostic is 0.051. Its own record has more doubts.", "ωB97M-V": 230.8, "PBE0-D3(BJ)": 227.3, "r²SCAN-D4": 260.9, "ωB97M(2)": 403.7, "CCSD(T)": 316.6}, {"member": "Fe(dmbd)(CO)3 (L = dmbd, 2,3-dimethylbutadiene)", "note": "ωB97M-V's reaction energy is 90 kJ/mol below CCSD(T)'s 338 (both electronic), so the main value is unsure. CCSD(T) is unsure for Fe(dmbd)(CO)3, whose T1 diagnostic is 0.047. CCSD(T) is unsure for Fe(CO)3, whose T1 diagnostic is 0.051. Its own record has more doubts.", "ωB97M-V": 236.9, "PBE0-D3(BJ)": 233.7, "r²SCAN-D4": 268.9, "ωB97M(2)": 416.4, "CCSD(T)": 326.9}, {"member": "Fe(CO)4 (L = CO, carbonyl)", "note": "It's within the check. ωB97M-V's reaction energy is 34 kJ/mol below CCSD(T)'s 165 (both electronic), so the main value is unsure. The methods disagree on the spin of Fe(CO)4: the singlet is lower in ωB97M(2). Every value is for the triplet. CCSD(T) is unsure for Fe(CO)4, whose T1 diagnostic is 0.046. CCSD(T) is unsure for Fe(CO)3, whose T1 diagnostic is 0.051.", "ωB97M-V": 123.8, "PBE0-D3(BJ)": 141.5, "r²SCAN-D4": 164.9, "ωB97M(2)": 193.3, "CCSD(T)": 157.9}], "agreement": {"margin": 4.0, "all methods": {"on_each_member's_sign": {"agree": 5, "disagree": 0}, "on_each_pair's_order": {"agree": 8, "disagree": 0, "too_close_to_tell": 2}}, "PBE0-D3(BJ) against ωB97M-V": {"on_each_member's_sign": {"agree": 5, "disagree": 0}, "on_each_pair's_order": {"agree": 9, "disagree": 0, "too_close_to_tell": 1}, "mean_difference": 2.14, "mean_absolute_difference_as_percent_of_the_mean_size": 2.7, "mean_absolute_difference_in_changes_between_members_as_percent_of_their_mean_size": 17.2}, "r²SCAN-D4 against ωB97M-V": {"on_each_member's_sign": {"agree": 5, "disagree": 0}, "on_each_pair's_order": {"agree": 8, "disagree": 0, "too_close_to_tell": 2}, "mean_difference": 35.9, "mean_absolute_difference_as_percent_of_the_mean_size": 17.8, "mean_absolute_difference_in_changes_between_members_as_percent_of_their_mean_size": 10.9}, "ωB97M(2) against ωB97M-V": {"on_each_member's_sign": {"agree": 5, "disagree": 0}, "on_each_pair's_order": {"agree": 8, "disagree": 0, "too_close_to_tell": 2}, "mean_difference": 160.0, "mean_absolute_difference_as_percent_of_the_mean_size": 79.4, "mean_absolute_difference_in_changes_between_members_as_percent_of_their_mean_size": 94.0}, "CCSD(T) against ωB97M-V": {"on_each_member's_sign": {"agree": 5, "disagree": 0}, "on_each_pair's_order": {"agree": 8, "disagree": 0, "too_close_to_tell": 2}, "mean_difference": 79.3, "mean_absolute_difference_as_percent_of_the_mean_size": 39.4, "mean_absolute_difference_in_changes_between_members_as_percent_of_their_mean_size": 46.9}}}]}